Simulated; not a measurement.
{"formula": "MnSe2", "space_group": "Pa-3", "property": "relaxed structure and ground state", "method": {"name": "PBEsol", "program": "dft", "in_general": "The crystal is relaxed with density functional theory in a plane-wave PAW code, using PBEsol, a GGA functional, with spin. DFT starts from a learned potential's guess (PET-MAD or PET-OMat) where that lies near the starting structure, and from the starting structure too where the guess goes far. A few collinear magnetic orders are tried wherever a moment survives, and the relaxation keeps the starting symmetry unless such an order lowers it. All this is at 0 K, for perfectly ordered crystals, without zero-point energy, spin–orbit coupling, a Hubbard U or long-range dispersion forces.", "caveats": ["The ground state's runs didn't search the filling of the open d or f shell, so a state of lower energy, perhaps with a gap, may have been missed."]}, "structure": {"cell": {"a": 5.828}, "sites": [["Mn", "4a", 0, 0, 0], ["Se", "8c", 0.371, 0.371, 0.371]], "relaxed_in": "PBEsol", "starting_structure": "a measured one from the Crystallography Open Database", "before_relaxation": {"space_group": "Pa-3", "cell": {"a": 6.417}, "sites": [["Mn", "4a", 0, 0, 0], ["Se", "8c", 0.393, 0.393, 0.393]]}}, "values": {"volume_Å3_per_atom": 16.49, "density_g_per_cm3": 7.14, "formation_energy_eV_per_atom": -0.346, "band_gap_eV": 0.0, "magnetic_order": "antiferromagnetic", "net_spin_moment_μB_per_formula_unit": 0.0, "largest_atomic_spin_moment_μB": 1.68}, "measured": ["Measured at an unlisted temperature: a = 6.417 Å (Elliott, Journal of the American Chemical Society, 1937; COD 1010097). Cells that old were often given in kX units, and so may be 0.2% too short. The relaxed volume is 25.1% smaller. In the measured cell, the relaxed fractional coordinates put every atom within 0.25 Å of its measured place."], "notes_on_the_results": {"notes": ["Relaxed MnSe₂: space group Pa-3, 12 atoms in the primitive cell, 16.49 Å³ per atom, 7.14 g/cm³", "Neighbours: Mn has 6 Se at 2.41 Å [MnSe₆ octahedron, angles 84 to 96°]. Se has 3 Mn at 2.41 Å and 1 Se at 2.61 Å.", "DFT ends in this structure both from the starting structure and from a learned potential's guess.", "Formation energy: −0.346 eV per atom, from α-Mn (space group I-43m, taken as ferrimagnetic, unlike the real metal) and trigonal Se (space group P3_121).", "Magnetism: antiferromagnetic, with no net moment. Spins are opposed in 2/3 of the Mn–Mn pairs at 4.12 Å and in 1/3 at 5.83 Å. The moments within atomic spheres, whose radii are about 0.4 of each atom's shortest bond and so grow with it, are Mn ±1.68 μB.", "This is the lowest state found from 19 collinear starts. On the structure relaxed from parallel spins, rougher runs with fewer k-points give the states these energies in meV per Mn, by the share of Mn–Mn pairs that are opposed: this order (2/3 at 4.10 Å and 1/3 at 5.79 Å), −26; 2/3 at 4.10 Å and none at 5.79 Å, −26; half at 4.10 Å and none at 5.79 Å, −15.4; half at 4.10 Å and 2/3 at 5.79 Å, −5.8; parallel (1.1 μB on Mn), 0. With each relaxed and with the full k-points, this state lies 33 meV per Mn below parallel spins. The list leaves out further states, from −5.4 up.", "Band gap (PBEsol): none, so it is a metal. The density of states at the Fermi level, averaged over about 0.1 eV, is 0.53 per eV per atom."]}, "run_times": {"this_calculation": ["PBEsol single point, 15 runs: from 4 s (12 atoms, 250 k-points, light settings) to 27 s (24 atoms, 64 k-points, spin-polarised, light settings) on 4 vCPUs (AMD EPYC), summing to 2.8 min.", "PBEsol single point, 13 runs (spin-polarised): from 5 s (24 atoms, 4×4×4 k-mesh, light settings) to 29 s (24 atoms, 128 k-points, light settings) on 16 vCPUs (AMD EPYC), summing to 3.2 min.", "PBEsol relaxation, 7 runs (spin-polarised): from 6 s (12 atoms, 250 k-points, 5 steps) to 64 s (24 atoms, 48 k-points, 9 steps) on 16 vCPUs (AMD EPYC), summing to 3.2 min.", "PBEsol relaxation, 2 runs (12 atoms, spin-polarised): 9 s (54 k-points, 6 steps) and 15 s (5×5×5 k-mesh, 7 steps) on 4 vCPUs (AMD EPYC).", "PBEsol single point with band energies (24 atoms, 216 k-points, bands at 107 k-points, spin-polarised): 77 s on 16 vCPUs (AMD EPYC).", "Together these used 2.3 vCPU-hours."]}}